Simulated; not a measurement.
{"formula": "LaBi5O9", "space_group": "Cm", "property": "Seebeck coefficient against doping and temperature", "of": {"carriers": "holes"}, "method": {"name": "Boltzmann equation at a constant relaxation time, on r²SCAN's bands with spin–orbit coupling", "program": "The DFT code and BoltzTraP2 26.3.1", "known_error": "In our only tests with gaps over 1 eV in r²SCAN, on three oxides and TiCoSb, whose gaps reach 2.2 eV, it fell short of all 14 measured coefficients, typically by a third. Our checks add no k-points between the lines that a note describes, so a value can occasionally be off by several times what they show, above all where many bands cross near an edge, as in a supercell."}, "notes": ["Each mass is that of one parabolic band with as many holes and the same conductivity or Seebeck coefficient.", "While one sign of carrier conducts, the coefficient depends on how the relaxation time changes with energy, and not on its length. The second set of values has scattering in proportion to the density of states, which in doped crystals missed measurements by more, nearly always falling short, and sometimes had the wrong sign.", "The highest power factor is sought among the dopings of 10¹⁷ to 10²¹ per cm³ that give the coefficient the carriers' own sign, and leave the Fermi level within 0.5 eV of the gap.", "Doping only moves the Fermi level in the static crystal's bands, which is crude at 10²¹ per cm³. Phonon drag and polarons are left out, and whether the crystal can be so doped or so heated isn't calculated.", "The remaining notes are on the crystal's structure and ground state.", "The gap in r²SCAN is typically 20 to 30% too narrow, by our tests."], "caution": "Some of these results are doubtful; see the notes after them.", "structure": {"cell": {"a": 18.819, "b": 3.968, "c": 6.908, "beta": 97.45}, "sites": [["La", "2a", 0, 0, 0], ["Bi", "2a", 0.1577, 0, 0.3979], ["Bi", "2a", 0.3307, 0, 0.0764], ["Bi", "2a", 0.4778, 0, 0.4919], ["Bi", "2a", 0.6626, 0, 0.8857], ["Bi", "2a", 0.8267, 0, 0.6267], ["O", "2a", 0.0484, 0, 0.3526], ["O", "2a", 0.1464, 0, 0.055], ["O", "2a", 0.2764, 0, 0.7711], ["O", "2a", 0.3619, 0, 0.4539], ["O", "2a", 0.4463, 0, 0.1402], ["O", "2a", 0.5516, 0, 0.8506], ["O", "2a", 0.6541, 0, 0.557], ["O", "2a", 0.8605, 0, 0.9573], ["O", "2a", 0.9445, 0, 0.6534]], "relaxed_in": "r²SCAN", "starting_structure": "a calculated one from the Materials Project"}, "values": {"net_doping_per_cm3": [1e+18, 1e+19, 1e+20, 1e+21], "seebeck_coefficient_microvolt_per_K": {"300 K": [699, 500, 300, 84], "600 K": [723, 525, 325, 112], "900 K": [736, 540, 341, 132]}, "seebeck_coefficient_with_scattering_by_density_of_states_microvolt_per_K": {"300 K": [735, 536, 336, 112], "600 K": [745, 547, 346, 125], "900 K": [742, 549, 349, 134]}, "seebeck_coefficient_by_axis_microvolt_per_K": {"best conducting": {"300 K": [699, 500, 300, 84], "600 K": [722, 523, 323, 109], "900 K": [732, 534, 335, 123]}, "second": {"300 K": [707, 509, 310, 123], "600 K": [897, 698, 503, 326], "900 K": [909, 768, 569, 357]}, "third": {"300 K": [739, 540, 342, 130], "600 K": [773, 575, 374, 163], "900 K": [797, 611, 413, 223]}}, "conductivity_over_relaxation_time_1e18_per_ohm_m_s": {"300 K": [0.0079, 0.079, 0.79, 7.6], "600 K": [0.0073, 0.073, 0.72, 6.7], "900 K": [0.0064, 0.063, 0.63, 5.6]}, "conductivity_over_relaxation_time_by_axis_1e18_per_ohm_m_s": {"best conducting": {"300 K": [0.024, 0.24, 2.4, 23], "600 K": [0.022, 0.22, 2.1, 20], "900 K": [0.019, 0.19, 1.8, 16]}, "second": {"300 K": [0.00011, 0.0011, 0.011, 0.12], "600 K": [0.00017, 0.0018, 0.018, 0.26], "900 K": [0.00043, 0.0042, 0.043, 0.6]}, "third": {"300 K": [6.3e-05, 0.00064, 0.0064, 0.078], "600 K": [9.2e-05, 0.00092, 0.0092, 0.098], "900 K": [0.0001, 0.001, 0.01, 0.11]}}, "undoped_seebeck_coefficient_microvolt_per_K": {"900 K": -477}, "undoped_seebeck_coefficient_with_scattering_by_density_of_states_microvolt_per_K": {"900 K": -721}, "undoped_seebeck_coefficient_by_axis_microvolt_per_K": {"best conducting": {"900 K": -144}, "second": {"900 K": -981}, "third": {"900 K": -900}}, "undoped_conductivity_over_relaxation_time_1e18_per_ohm_m_s": {"900 K": 0.00049}, "undoped_conductivity_over_relaxation_time_by_axis_1e18_per_ohm_m_s": {"best conducting": {"900 K": 0.00088}, "second": {"900 K": 0.00056}, "third": {"900 K": 3.1e-05}}, "undoped_carriers_of_each_sign_per_cm3": {"900 K": 2e+16}, "fermi_level_below_the_valence_band_top_eV": {"300 K": [-0.17, -0.11, -0.05, 0.04], "600 K": [-0.36, -0.24, -0.12, 0.04], "900 K": [-0.56, -0.38, -0.2, 0.01]}, "conductivity_mass_in_electron_masses": {"300 K": [3.6, 3.6, 3.6, 3.7], "600 K": [3.9, 3.9, 3.9, 4.2], "900 K": [4.4, 4.4, 4.5, 5.0]}, "seebeck_mass_in_electron_masses": {"300 K": [4.9, 4.9, 4.7, 2.9], "600 K": [3.0, 3.0, 2.9, 2.1], "900 K": [2.2, 2.2, 2.2, 1.7]}, "highest_power_factor_over_relaxation_time_1e10_W_per_m_K2_s": {"300 K": 9.6, "600 K": 11, "900 K": 12}, "doping_at_that_power_factor_per_cm3": {"300 K": 3e+20, "600 K": 4e+20, "900 K": 5e+20}, "seebeck_coefficient_at_that_power_factor_microvolt_per_K": {"300 K": 189, "600 K": 194, "900 K": 197}, "gap_of_these_bands_eV": 1.61}, "ground_state": {"method": "r²SCAN", "program": "dft", "energy_above_hull_meV_per_atom": 77, "magnetic_order": "none"}, "notes_on_the_results": {"notes": ["The bands have a gap of 1.61 eV, against a gap of 1.67 eV without spin–orbit coupling. r²SCAN puts empty f bands too low and filled ones too high, so these results would be unreliable if the narrow f bands of La lay near a band edge, which this calculation doesn't tell.", "Within 0.3 eV of their top, the valence bands have maxima at the zone-boundary point k = (0.5, 0.5, −0.5) (one valley) and at Γ (one valley, 0.26 eV lower). Here k is in the reciprocal axes of the conventional cell. Valleys with a barrier of under 15 meV between them count as one. Where two bands cross, the interpolation can make the crossing look like a valley.", "The sums count the calculated bands' states within 1.2 eV of the band edges, with BoltzTraP2's limit on the Fermi function's argument (fd._FD_XMAX) set to 60. For the second set, our script finds the mean squared velocity at each energy in bins of 0.005 meV, on up to eight randomly shifted k-meshes.", "BoltzTraP2 interpolated the bands from 737 k-points that symmetry leaves distinct, and misses further points near the edges by about 1 meV. The crystal's lattice planes lie up to 9.3 Å apart, so each k-point near a band edge was put on a line of 16 across the zone, at right angles to those planes. As a check, the sums were repeated with lines of half as many, and with a Fourier series that is smoother from one line to the next, each time with other random shifts. That changes the given tables of Seebeck coefficients and conductivities by 2% or less, with a coefficient's size taken as at least 86 μV/K and at most 500.", "The undoped values hang on the gap, and the coefficient above all on the assumption that electrons and holes have the same relaxation time. At 900 K they hold only for a perfect crystal, since a real one's defects can outnumber so few carriers. At 300 and 600 K so few carriers cross the gap that they aren't given.", "The values without an axis are for grains of all orientations side by side. In so low a symmetry the axes are the conductivity's principal ones, which are found anew at each doping and temperature. It can conduct under 5% as well along the second and along the third as it does at best, so the coefficient there is of little use.", "The remaining notes are on the crystal's structure and ground state.", "The crystal's relaxation moved far from the starting structure."]}, "run_times": {"this_property": ["r²SCAN+SOC single point with band energies, 3 runs (15 atoms, 36 k-points): from 16 s (bands at 7 k-points) to 66 s (bands at 120 k-points) on 16 vCPUs (AMD EPYC), summing to 2.0 min.", "r²SCAN+SOC single point with band energies, 3 runs (15 atoms, 36 k-points, bands at 199 k-points): 4.3 to 6.2 min each on 16 vCPUs (Intel Xeon), summing to 15 min.", "BoltzTraP2, band interpolation and Boltzmann transport, 3 runs (15 atoms, 16 bands): from 20 s to 33 s (both of those: 737 irreducible k-points) on 4 vCPUs (AMD EPYC), summing to 76 s.", "BoltzTraP2, band interpolation and search for valleys (15 atoms, 16 bands, 146 irreducible k-points): 3 s on 4 vCPUs (Intel Xeon).", "Together these used 4.6 vCPU-hours."]}}